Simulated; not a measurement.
{"formula": "BaSrNiO4", "space_group": "I4mm", "property": "relaxed structure and formation energy", "method": {"name": "r²SCAN+U (U = 2.4 eV on Ni)", "program": "dft", "known_error": "On oxides and halides with a U in our tests, it missed measured formation enthalpies by 0.03 eV per atom and volumes by 1% on average. Its competing phases and elements may have used any of our builds. Put on one zero, their energies agreed within 0.13 meV per atom in nine of ten, but about one magnetic run in fifty ended in another state."}, "notes": ["A learned potential took the relaxation's first steps, and DFT finished it. No distortion of lower symmetry was looked for, except any that an order of spins or orbitals brings, so the crystal may be unstable against one.", "The hull is built from a list of measured and predicted phases of these elements, in the same method. Most of those were relaxed by a learned potential and then loosely by DFT, which in a few left the potential's cell as it was.", "The energies of the metals with a U, and of O₂, F₂ and Cl₂, each have a shift that is fitted to measured formation enthalpies.", "The states at the Fermi level are averaged over about 0.1 eV.", "A label such as O1 counts that element's sites, in the structure's order.", "The formation energy is relative to bcc Ba, fcc Sr (ferromagnetic in r²SCAN, unlike the real metal; the moments lower that metal by about 8 meV per Sr atom), Ni's fitted energy and O₂'s fitted energy.", "Our list of phases has no other structure of this formula, so none was compared.", "r²SCAN+U can choose the wrong magnetic order, or give one to a crystal that really has none."], "caution": "Some of these results are doubtful; see the notes after them.", "values": {"formation_energy_eV_per_atom": -2.115, "energy_above_hull_meV_per_atom": 96, "band_gap_eV": 0.0, "states_at_fermi_level_per_eV_per_atom": 0.59, "unenhanced_sommerfeld_coefficient_mJ_per_K2_per_mol_of_atoms": 1.38, "density_g_per_cm3": 5.94, "volume_Å3_per_atom": 13.87, "magnetic_order": "ferrimagnetic", "kind_of_order_is_decided_in_this_method": true, "net_moment_μB_per_formula_unit": 0.0, "dimensions_of_bonding": 3, "is_polar": true, "nearest_neighbours_Å": {"Ni–O": 1.91, "Sr–O": 2.57, "Ba–O": 2.6}, "neighbours": {"Ba": "9 O (1 at 2.60, 4 at 2.73 and 4 at 2.77 Å)", "Sr": "9 O (4 at 2.57, 1 at 2.66 and 4 at 2.77 Å)", "Ni": "6 O (1 at 1.91, 1 at 1.94 and 4 at 1.96 Å) [NiO₆ octahedron]", "O1": "1 Ni at 1.94 Å, 1 Sr at 2.66 Å and 4 Ba at 2.77 Å", "O2": "1 Ni at 1.91 Å, 1 Ba at 2.60 Å and 4 Sr at 2.77 Å", "O3": "2 Ni at 1.96 Å (176° apart), 2 Sr at 2.57 Å and 2 Ba at 2.73 Å"}, "shortest_distances_of_other_pairs_Å": {"Sr–Ni": 3.27, "Ba–Ni": 3.32, "Ba–Sr": 3.57, "Ba–Ba": 3.91, "Sr–Sr": 3.91, "Ni–Ni": 3.91}, "lowest_mixture_of_other_formulas": [{"formula": "BaNiO3", "space_group": "P6_3/mmc", "share_of_atoms": 0.714, "formation_energy_eV_per_atom": -1.875, "structure_is_from": "the Materials Project"}, {"formula": "SrO", "space_group": "Fm-3m", "share_of_atoms": 0.286, "formation_energy_eV_per_atom": -3.05, "structure_is_from": "the Materials Project"}], "energy_above_that_mixture_meV_per_atom": 96}, "structure": {"cell": {"a": 3.913, "c": 12.684}, "sites": [["Ba", "2a", 0, 0, 0], ["Sr", "2a", 0, 0, 0.2814], ["Ni", "2a", 0, 0, 0.6445], ["O", "2a", 0, 0, 0.4912], ["O", "2a", 0, 0, 0.7951], ["O", "4b", 0, 0.5, 0.1503]], "relaxed_in": "r²SCAN+U (U = 2.4 eV on Ni)", "before_relaxation": {"source": "a calculated one from the Alexandria database", "space_group": "I4mm", "cell": {"a": 3.981, "c": 12.801}, "sites": [["Ba", "2a", 0, 0, 0], ["Sr", "2a", 0, 0, 0.28], ["Ni", "2a", 0, 0, 0.6434], ["O", "2a", 0, 0, 0.4879], ["O", "2a", 0, 0, 0.795], ["O", "4b", 0, 0.5, 0.1502]]}}, "notes_on_the_results": {"notes": ["Through its 9 O, Ba shares faces with 4 Ba, 1 Sr and 4 Ni, edges with 4 Sr, and corners with 4 Ba, 4 Sr and 1 Ni. Through its 9 O, Sr shares faces with 1 Ba, 4 Sr and 4 Ni, edges with 4 Ba, and corners with 4 Ba, 4 Sr and 1 Ni. Through its 6 O, Ni shares faces with 4 Ba and 4 Sr, and corners with 1 Ba, 1 Sr and 4 Ni (Ni–O–Ni 176°).", "Occupations of the d shells' natural orbitals, out of 1 for each spin, with U = 2.4 eV on Ni: Ni, majority 1.00 × 3, 0.84, 0.73 and minority 1.00 × 3, 0.34, 0.24.", "The electrons with a U may settle in several states, and this is the lowest that a search found in this cell.", "The crystal comes out as a metal with its U, which suits insulators: a U favours moments, and an order of charges or orbitals that would open a gap can be missed."]}, "run_times": {"relaxation_and_ground_state": ["The learned potential PET-OMat, first guess at the structure, which DFT may not use (7 atoms): 6 s on 4 vCPUs (AMD EPYC).", "r²SCAN+U single point, 29 runs: from 7 s (7 atoms, 100 k-points, spin-polarised) to 48 s (14 atoms, 144 k-points, spin-polarised, light settings) on 4 vCPUs, summing to 8.3 min.", "r²SCAN+U single point, 4 runs (spin-polarised): from 14 s (14 atoms, 144 k-points, light settings) to 46 s (28 atoms, 144 k-points, light settings) on 16 vCPUs (AMD EPYC), summing to 90 s.", "r²SCAN+U search for the lowest filling of the orbitals, 3 runs (7 atoms, 32 k-points, spin-polarised, light settings): 6 to 19 s each on 4 vCPUs (AMD EPYC), summing to 35 s.", "r²SCAN+U relaxation (7 atoms, 400 k-points, spin-polarised, 5 steps): 12 s on 16 vCPUs (AMD EPYC).", "r²SCAN+U single point with band energies (7 atoms, 972 k-points, bands at 210 k-points, spin-polarised): 19 s on 16 vCPUs (AMD EPYC).", "r²SCAN+U single point with band energies (7 atoms, 972 k-points, bands at 7 k-points, spin-polarised): 39 s on 4 vCPUs (AMD EPYC).", "Together these used 71 vCPU-minutes."]}}